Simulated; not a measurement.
{"formula": "ZnS", "space_group": "R3m", "property": "relaxed structure and formation energy", "method": {"name": "r²SCAN", "program": "dft", "known_error": "On compounds other than oxides and halides in our tests, it missed measured formation enthalpies by 0.06 eV per atom and volumes by 1.6% on average. Its competing phases and elements may have used any of our builds. Put on one zero, their energies agreed within 0.13 meV per atom in nine of ten, but about one magnetic run in fifty ended in another state."}, "notes": ["A learned potential took the relaxation's first steps, and DFT finished it. No distortion of lower symmetry was looked for, except any that an order of spins or orbitals brings, so the crystal may be unstable against one.", "The hull is built from a list of measured and predicted phases of these elements, in the same method. Most of those were relaxed by a learned potential and then loosely by DFT, which in a few left the potential's cell as it was.", "A label such as Zn1 counts that element's sites, in the structure's order.", "The formation energy is relative to hcp Zn and orthorhombic S₈.", "The gap in r²SCAN is typically 20 to 30% too narrow, by our tests."], "values": {"formation_energy_eV_per_atom": -0.981, "energy_above_hull_meV_per_atom": 0, "cohesive_energy_eV_per_atom": 3.19, "band_gap_eV": 2.72, "gap_is_direct": true, "least_direct_gap_eV": 2.72, "density_g_per_cm3": 4.13, "volume_Å3_per_atom": 19.58, "magnetic_order": "none", "dimensions_of_bonding": 3, "is_polar": true, "nearest_neighbours_Å": {"Zn–S": 2.33}, "neighbours": {"Zn1, Zn2, Zn3, Zn4, Zn5, Zn6, Zn7, Zn8, Zn9, Zn10, Zn11, Zn12, Zn13, Zn14, Zn15, Zn16, Zn17 and Zn18": "4 S at 2.33 to 2.34 Å [ZnS₄ tetrahedron]", "S1, S2, S3, S4, S5, S6, S7, S8, S9, S10, S11, S12, S13, S14, S15, S16, S17 and S18": "4 Zn at 2.33 to 2.34 Å"}, "shortest_distances_of_other_pairs_Å": {"Zn–Zn": 3.81}, "lowest_mixture_of_other_formulas": [{"formula": "ZnS2", "space_group": "Pa-3", "share_of_atoms": 0.75, "formation_energy_eV_per_atom": -0.51, "structure_is_from": "the Materials Project"}, {"formula": "Zn", "share_of_atoms": 0.25}], "energy_above_that_mixture_meV_per_atom": -599}, "measured": ["Measured on ZnS (zincblende, F-43m): band gap 3.7 eV (300 K).", "Measured on ZnS (β, zincblende, F-43m): band gap 3.84 eV.", "Measured on ZnS (sphalerite, F-43m): band gap 3.6 eV (at Γ).", "Measured on ZnS (phase not stated): band gap 3.68 eV (300 K, direct).", "Measured on ZnS (zinc blende, F-43m): band gap 3.7 eV.", "Measured on ZnS (phase not stated): cohesive energy 3.18 eV per atom (bulk 3D crystal).", "Measured on ZnS (phase not stated): cohesive energy 3.16 eV per atom.", "Measured on ZnS (phase not stated): cohesive energy 3.18 eV per atom (heats of formation).", "Measured on ZnS (phase not stated): density 4.04 g/cm³.", "Measured on ZnS (phase not stated): density 4.09 g/cm³ (298 K, CVD).", "Measured on ZnS (wurtzite, P63mc): density 4.09 g/cm³ (natural mineral).", "Measured on ZnS (sphalerite, F-43m): formation enthalpy -206.9 kJ/mol (298.15 K).", "Measured on ZnS (phase not stated): formation enthalpy -206 kJ/mol (298 K).", "Measured on ZnS (sphalerite, F-43m): formation enthalpy -206 kJ/mol (298 K).", "Measured: volume 19.78 Å³/atom (diffraction)."], "structure": {"cell": {"a": 3.81, "c": 168.164}, "sites": [["Zn", "3a", 0, 0, 0], ["Zn", "3a", 0, 0, 0.0371], ["Zn", "3a", 0, 0, 0.0741], ["Zn", "3a", 0, 0, 0.1297], ["Zn", "3a", 0, 0, 0.1852], ["Zn", "3a", 0, 0, 0.2408], ["Zn", "3a", 0, 0, 0.2963], ["Zn", "3a", 0, 0, 0.3519], ["Zn", "3a", 0, 0, 0.426], ["Zn", "3a", 0, 0, 0.4815], ["Zn", "3a", 0, 0, 0.5556], ["Zn", "3a", 0, 0, 0.5926], ["Zn", "3a", 0, 0, 0.6482], ["Zn", "3a", 0, 0, 0.7223], ["Zn", "3a", 0, 0, 0.7778], ["Zn", "3a", 0, 0, 0.8333], ["Zn", "3a", 0, 0, 0.8704], ["Zn", "3a", 0, 0, 0.9445], ["S", "3a", 0, 0, 0.0139], ["S", "3a", 0, 0, 0.0509], ["S", "3a", 0, 0, 0.088], ["S", "3a", 0, 0, 0.1435], ["S", "3a", 0, 0, 0.1991], ["S", "3a", 0, 0, 0.2547], ["S", "3a", 0, 0, 0.3102], ["S", "3a", 0, 0, 0.3658], ["S", "3a", 0, 0, 0.4398], ["S", "3a", 0, 0, 0.4954], ["S", "3a", 0, 0, 0.5694], ["S", "3a", 0, 0, 0.6065], ["S", "3a", 0, 0, 0.662], ["S", "3a", 0, 0, 0.7362], ["S", "3a", 0, 0, 0.7917], ["S", "3a", 0, 0, 0.8472], ["S", "3a", 0, 0, 0.8843], ["S", "3a", 0, 0, 0.9584]], "relaxed_in": "r²SCAN", "before_relaxation": {"source": "a calculated one from the Materials Project", "space_group": "R3m", "cell": {"a": 3.875, "c": 169.508}, "sites": [["Zn", "3a", 0, 0, 0], ["Zn", "3a", 0, 0, 0.037], ["Zn", "3a", 0, 0, 0.0741], ["Zn", "3a", 0, 0, 0.1296], ["Zn", "3a", 0, 0, 0.1852], ["Zn", "3a", 0, 0, 0.2407], ["Zn", "3a", 0, 0, 0.2963], ["Zn", "3a", 0, 0, 0.3519], ["Zn", "3a", 0, 0, 0.4259], ["Zn", "3a", 0, 0, 0.4815], ["Zn", "3a", 0, 0, 0.5555], ["Zn", "3a", 0, 0, 0.5926], ["Zn", "3a", 0, 0, 0.6481], ["Zn", "3a", 0, 0, 0.7222], ["Zn", "3a", 0, 0, 0.7778], ["Zn", "3a", 0, 0, 0.8333], ["Zn", "3a", 0, 0, 0.8704], ["Zn", "3a", 0, 0, 0.9444], ["S", "3a", 0, 0, 0.0138], ["S", "3a", 0, 0, 0.0509], ["S", "3a", 0, 0, 0.0879], ["S", "3a", 0, 0, 0.1435], ["S", "3a", 0, 0, 0.1991], ["S", "3a", 0, 0, 0.2546], ["S", "3a", 0, 0, 0.3102], ["S", "3a", 0, 0, 0.3657], ["S", "3a", 0, 0, 0.4398], ["S", "3a", 0, 0, 0.4953], ["S", "3a", 0, 0, 0.5694], ["S", "3a", 0, 0, 0.6065], ["S", "3a", 0, 0, 0.662], ["S", "3a", 0, 0, 0.7361], ["S", "3a", 0, 0, 0.7916], ["S", "3a", 0, 0, 0.8472], ["S", "3a", 0, 0, 0.8842], ["S", "3a", 0, 0, 0.9583]]}}, "notes_on_the_results": {"notes": ["Through its 4 S, each Zn shares corners with 12 Zn (Zn–S–Zn 109 to 110°).", "Another structure of this formula, a measured one (COD 9000107) in space group F-43m, lies 1 meV per atom below the crystal, which counts as a tie, and has nearly the same volume.", "No moments survive from a start with parallel spins.", "The band gap is direct, at Γ."]}, "run_times": {"relaxation_and_ground_state": ["The learned potential PET-MAD, first guess at the structure, which DFT may not use (36 atoms): 16 s on 4 vCPUs (AMD EPYC).", "r²SCAN single point, 2 runs (36 atoms): 12 s (100 k-points) and 16 s (49 k-points, spin-polarised) on 16 vCPUs (AMD EPYC).", "r²SCAN relaxation (36 atoms, 49 k-points, 3 steps): 11 s on 16 vCPUs (AMD EPYC).", "r²SCAN single point with band energies, 2 runs (36 atoms, 49 k-points): 12 s (bands at 6 k-points) and 28 s (bands at 24 k-points) on 16 vCPUs.", "Together these used 22 vCPU-minutes."]}}